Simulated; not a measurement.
{"material": "A free film of polar orthorhombic (Pca2₁) ZrO2 with (011) faces, 8 layers of cations thick, at its crystal's own lattice, with 1 × (F⁻ added on the polarisation's positive face and O replaced by F on its negative one) in the cell", "series": ["A free film of a compound in the phase polar orthorhombic (Pca2₁) with (011) faces, 8 layers of cations thick, at its crystal's own lattice, with 1 × (F⁻ added on the polarisation's positive face and O replaced by F on its negative one) in the cell. What changes is the compound.", "A free film of polar orthorhombic (Pca2₁) ZrO2 with (011) faces, 8 layers of cations thick, at its crystal's own lattice. What changes is what cancels the polarisation's bound charge.", "A free film of polar orthorhombic (Pca2₁) ZrO2 with (011) faces, at its crystal's own lattice, with 1 × (F⁻ added on the polarisation's positive face and O replaced by F on its negative one) in the cell. What changes is the thickness.", "A free film of polar orthorhombic (Pca2₁) ZrO2 with (011) faces, 8 layers of cations thick, at its crystal's own lattice, with n × (F⁻ added on the polarisation's positive face and O replaced by F on its negative one) in the cell. What changes is the number n."], "method": "Plane-wave PAW DFT in VASP 6.6.1, with static nuclei and a 600 eV cutoff, on a neutral periodic film of Zr16O31F2 with 14 Å of vacuum and a dipole correction. It was cut from the crystal's r²SCAN+rVV10 structure (indexed on a cell of 5.273, 5.062 and 5.085 Å at 90.0°, 90.0° and 90.0°), with a face of 5.273 × 7.175 Å at 90.0°. Energies are on a 2×1 k-mesh that is shifted off Γ. Levels are on a 2×2 one with Γ, which can miss a band's edge, and so are HSE06's energies, as differences from r²SCAN+rVV10's. One-shot HSE06 is HSE06's energy and levels on r²SCAN+rVV10's orbitals, without self-consistency. There is no vibrational energy, substrate or electrode. The learned potential PET-MAD, with an electrostatic term of ours, relaxed 1024 arrangements of a face on 2 cuts of the crystal, with the inside held, and then 44 whole films. With its steps, r²SCAN+rVV10 relaxed 1 structure. No larger cell was searched, and no other phase unless the film fell into it. Every atom was free, with no symmetry. The other functionals' values are single points on that structure and on its crystal's. By our own marks, a film keeps its phase if at most a twentieth of its middle layers' bonds break, as few are new, and as vectors they lie within 0.35 Å of the crystal's on average. A bond that moves by over 1.2 Å counts as broken.", "known_errors": ["We have no measured energy for this sort of ending.", "The crystals' ionisation energies in HSE06, one-shot or self-consistent, against 9 from photoemission on oxides and GaN: 7% off on average (our mark is 10%), and 3 are too large in size; the changes between them are 71% off (mark 50%), and 24 of 27 go the right way. This missed our marks.", "A search with twice the effort, from another seed, found a lower form, by over 0.02 J/m², in 3 of 34 films with an ending or moved ions that keep their phase. The largest gain was 0.09 J/m², or 8% of their mean surface energy.", "The records give the forms so found, but a film with no such start may have missed as much.", "In PBEsol, Quantum ESPRESSO's energies for each area differ from VASP's by 1.1% on average, in 82 of our bare films.", "On average over the 319 of our bare ZrO2 films that had both, one-shot HSE06 differs from self-consistent HSE06 by 0.2% in the energy for each area, +0.05 eV (+0.6%) in the ionisation energy and +0.12 eV (+2.4%) in the gap."], "doubts": ["Some of these results are doubtful; see the notes after them."], "thickness_at_the_crystal's_density_nm": 1.43, "r²SCAN+rVV10_phase": "Of the 81 bonds that its middle has as cut, it has broken 0, and it has made 1 new. As vectors they lie 0.11 Å from the crystal's. The coordination there is 6.7. So it keeps its phase.", "energies": {"about": "The film's energy over that of its crystal and the gases, for the area of its two faces, so it's their mean. The cell takes up 2 HF and gives off 1 H2O, as free molecules at 0 K.", "surface_energy_J_per_m2": {"r²SCAN+rVV10": 1.121, "r²SCAN": 0.894, "PBEsol": 0.846, "LDA": 1.031, "one-shot HSE06": 0.818, "HSE06": 0.815, "spread_as_percent_of_the_main_value": 27}, "the_compound's_usual_phase": "monoclinic (P2₁/c)", "the_film's_energy_over_that_phase's_crystal_and_the_gases_meV_per_cation": {"r²SCAN+rVV10": 365.7, "r²SCAN": 313.7, "PBEsol": 302.1, "LDA": 344.5, "one-shot HSE06": 303.8, "HSE06": 303.4}, "its_own_crystal's_part_of_that_meV_per_cation": {"r²SCAN+rVV10": 34.8, "r²SCAN": 50.0, "PBEsol": 52.3, "LDA": 40.1, "one-shot HSE06": 62.4, "HSE06": 62.7}, "energy_of_the_change_from_the_bare_film_eV": {"for": "each pair of charges", "r²SCAN+rVV10": -3.853, "r²SCAN": -3.762, "PBEsol": -3.434, "LDA": -3.64, "one-shot HSE06": -3.539, "HSE06": -3.542, "methods_agree_on_the_sign": "yes"}}, "r²SCAN+rVV10_stress": {"about": "The film's stress beyond its crystal's, as the mean of its two faces. It's positive where a face would shrink, and x is along the cell's first axis.", "surface_stress_N_per_m": {"xx": -0.18, "yy": 3.62, "xy": 0.01}}, "r²SCAN+rVV10_polarisation": {"the_crystal's_bound_charge_by_formal_charges": "0.91 e on each face of the cell (39 μC/cm²), positive on the bottom", "opposite_charge_of_the_moved_ions_e": 1, "cations'_mean_shift_against_the_anions_along_x_y_and_the_normal_A": {"in_the_crystal": [0.0, 0.205, -0.204], "in_the_film's_middle": [0.005, 0.218, -0.213]}, "about_that_shift": "The film's is the crystal's, plus the mean change in each middle cation's offset from the centre of the 8 anions that are its nearest in the unstrained crystal.", "that_shift_in_the_middle_along_the_crystal's_as_percent_of_it": 105}, "levels_eV": {"the_top's_vacuum_over_the_bottom's": {"r²SCAN+rVV10": -1.96, "r²SCAN": -1.97, "PBEsol": -1.83, "LDA": -1.81, "HSE06": -2.13}, "about_the_edges": "Against the vacuum beside each face. The film's own edges are its last filled and first empty levels, wherever in the film they lie. The crystal's edges are those of the bulk, placed by the mean potential at the middle layers' cations, so they leave out surface states and confinement.", "the_film's_own_edges": {"r²SCAN+rVV10": {"top": {"ionisation_energy": 6.2, "electron_affinity": 2.27}, "bottom": {"ionisation_energy": 8.17, "electron_affinity": 4.23}, "gap": 3.93}, "one-shot HSE06": {"top": {"ionisation_energy": 6.95, "electron_affinity": 1.82}, "bottom": {"ionisation_energy": 8.91, "electron_affinity": 3.78}, "gap": 5.13}, "HSE06": {"top": {"ionisation_energy": 6.8, "electron_affinity": 1.88}, "bottom": {"ionisation_energy": 8.94, "electron_affinity": 4.01}, "gap": 4.92}}, "the_crystal's_edges": {"r²SCAN+rVV10": {"top": {"ionisation_energy": 6.53, "electron_affinity": 2.15}, "bottom": {"ionisation_energy": 8.49, "electron_affinity": 4.11}, "gap": 4.38}, "one-shot HSE06": {"top": {"ionisation_energy": 7.28, "electron_affinity": 1.67}, "bottom": {"ionisation_energy": 9.24, "electron_affinity": 3.63}, "gap": 5.61}, "HSE06": {"top": {"ionisation_energy": 7.2, "electron_affinity": 1.7}, "bottom": {"ionisation_energy": 9.34, "electron_affinity": 3.83}, "gap": 5.5}}, "change_in_the_crystal's_ionisation_energy_from_the_bare_film_as_the_faces'_mean": {"r²SCAN+rVV10": 1.32, "one-shot HSE06": 1.32, "HSE06": 1.38, "methods_agree_on_the_sign": "yes"}}, "r²SCAN+rVV10_structure": {"about": "Coordinations are Hoppe's effective ones, with their weighted bond lengths. An anion's charge is Bader's, with its hydrogens'. A face's anions are those down to 1.2 Å under its outer layer of cations.", "space_group_within_0.05_A": "P1", "its_cut_leaves_two_like_faces": false, "the_crystal": {"coordination": 6.8, "bond_A": 2.148, "bader_charge_e": 2.68, "anions": ["4 O on 3 cations at 2.12 Å, -1.33 e", "4 O on 4 cations at 2.19 Å, -1.35 e"]}, "layers_of_cations_from_the_top": {"coordination": [5.2, 6.8, 6.6, 6.7, 6.7, 6.8, 6.5, 5.5], "bond_A": [2.088, 2.15, 2.145, 2.147, 2.148, 2.151, 2.142, 2.084], "bader_charge_e": [2.63, 2.7, 2.68, 2.68, 2.67, 2.68, 2.66, 2.65]}, "spacings_between_them_A": [1.619, 1.881, 1.752, 1.842, 1.734, 1.989, 1.398], "their_changes_from_the_crystal's_percent": [-9.7, 4.9, -2.3, 2.7, -3.3, 10.9, -22.0], "each_face's_anions_and_any_foreign_ones_inside": {"top": ["1 F on 2 cations at 2.21 Å, -0.79 e", "1 O on 2 cations at 2.03 Å, -1.27 e", "3 O on 3 cations at 2.13 Å, -1.32 e"], "bottom": ["1 F on 1 cation at 1.91 Å, -0.70 e", "1 O on 2 cations at 1.99 Å, -1.25 e", "3 O on 3 cations at 2.11 Å, -1.30 e"]}, "cell_A": [[5.273, 0.0, 0.0], [0.0, 7.175, 0.0], [0.0, 0.0, 29.0]], "fractional_positions": {"O": "0.4271 0.9762 0.7593; 0.2693 0.4997 0.7430; 0.7372 0.4596 0.7341; 0.1307 0.2099 0.6966; 0.2251 0.7516 0.6806; 0.6383 0.1451 0.6786; 0.7233 0.7189 0.6704; 0.3602 0.4645 0.6363; 0.8623 0.3993 0.6199; 0.2650 0.0035 0.6185; 0.7651 0.9649 0.6076; 0.1273 0.7167 0.5739; 0.2302 0.2557 0.5562; 0.6292 0.6454 0.5561; 0.7318 0.2187 0.5469; 0.3721 0.9644 0.5138; 0.2707 0.5093 0.4940; 0.8721 0.8954 0.4935; 0.7643 0.4697 0.4856; 0.1291 0.2171 0.4524; 0.6198 0.1342 0.4329; 0.2399 0.7623 0.4309; 0.7385 0.7183 0.4213; 0.8513 0.3778 0.3802; 0.3135 0.4727 0.3778; 0.2542 0.0199 0.3682; 0.7556 0.9731 0.3570; 0.6785 0.6199 0.3177; 0.1694 0.7381 0.3165; 0.2542 0.2542 0.3025; 0.7688 0.2425 0.3000", "F": "0.8807 0.8755 0.7390; 0.9910 0.9421 0.2407", "Zr": "0.4573 0.2361 0.7339; 0.5097 0.7211 0.7315; 0.0116 0.4909 0.6836; 0.9666 0.9726 0.6701; 0.4627 0.7386 0.6138; 0.5270 0.2321 0.6102; 0.0290 0.9957 0.5523; 0.9661 0.4777 0.5509; 0.4700 0.2411 0.4907; 0.5338 0.7339 0.4854; 0.0331 0.5053 0.4338; 0.9638 0.9885 0.4227; 0.4699 0.7508 0.3634; 0.5274 0.2337 0.3559; 0.0051 0.4757 0.3195; 0.0238 0.0212 0.3033"}}, "notes_on_the_results": {"doubts": ["The bare film that its change counts from is only metastable, 0.37 J/m² over one that has left the phase, in r²SCAN+rVV10."]}, "run_times": ["a crystal's r²SCAN+rVV10 relaxation in VASP, with steps from PET-MAD, 2 runs (12 atoms): 274 to 1,361 s each on 16 vCPUs (AMD EPYC).", "a search of the faces with the learned potential PET-MAD, 6 runs (48 to 49 atoms): 309 to 657 s each on 16 vCPUs (AMD EPYC, Intel Xeon).", "a film's r²SCAN+rVV10 relaxation in VASP, with steps from PET-MAD, 7 runs (48 to 49 atoms): 388 to 2,291 s each on 16 vCPUs (AMD EPYC, Intel Xeon).", "relaxations with the learned potential PET-MAD, 3 runs (48 to 49 atoms): 37 to 53 s each on 8 vCPUs (Intel Xeon).", "a film's single points in VASP, in r²SCAN+rVV10, r²SCAN, PBEsol and the LDA, with Bader's charges by critic2, 2 runs (48 to 49 atoms): 622 to 675 s each on 16 vCPUs (Intel Xeon).", "a film's one-shot HSE06 single point in VASP, after one in r²SCAN+rVV10, 2 runs (48 to 49 atoms): 722 to 748 s each on 16 vCPUs (AMD EPYC, Intel Xeon).", "a film's HSE06 single point in VASP, after one in r²SCAN+rVV10, 2 runs (48 to 49 atoms): 6,086 to 8,226 s each on 32 vCPUs (AMD EPYC).", "a crystal's single points in VASP, in r²SCAN+rVV10, r²SCAN, PBEsol and the LDA, with Bader's charges by critic2 (12 atoms): 174 s on 8 vCPUs (AMD EPYC).", "a crystal's one-shot HSE06 single point in VASP, after one in r²SCAN+rVV10, 3 runs (12 atoms): 171 to 197 s each on 8 vCPUs (AMD EPYC).", "a crystal's HSE06 single point in VASP, after one in r²SCAN+rVV10, 3 runs (12 atoms): 850 to 1,197 s each on 32 vCPUs (AMD EPYC).", "a crystal's single points in VASP, in r²SCAN+rVV10, r²SCAN, PBEsol and the LDA, with Bader's charges by critic2, 2 runs (12 atoms): 179 to 240 s each on 16 vCPUs (AMD EPYC).", "a molecule's r²SCAN+rVV10 relaxation in VASP, and its single points in the other functionals, 2 runs (2 to 3 atoms): 457 to 496 s each on 16 vCPUs (AMD EPYC)."]}